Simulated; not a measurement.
{"formula": "MoIrZn2", "space_group": "P4mm", "property": "Bader charges", "method": {"name": "r²SCAN, with Bader's analysis of the density", "program": "our DFT code", "known_error": "In our tests on over 100 crystals, our DFT code's and VASP's mean charges of an element differed by 0.01 e in the median, and by about 0.3 e at most, in perchlorates, where our DFT code's match a calculation with all the electrons."}, "notes": ["Sites are numbered by element in the order of the structure's list, and are given only where an element's atoms differ by 0.05 e or more.", "A Bader charge is not an oxidation state: in a salt it's usually smaller, and in an alloy it also counts how the atoms share the space.", "Our own script averages the atoms' charges, and gives any maximum of the density on a bond between two like atoms of a non-metal or metalloid to those atoms.", "Electrons between the atoms, as in an electride, count as an atom's unless the density has a maximum there.", "The values leave out spin–orbit coupling."], "values": {"mean_charges_e": {"Mo": 0.63, "Ir": -0.81, "Zn": 0.09}, "charges_of_unlike_sites_e": {"Zn1": 0.3, "Zn2": -0.11}, "mean_basin_volumes_Å3": {"Mo": 14.1, "Ir": 17.4, "Zn": 12.7}}, "structure": {"cell": {"a": 2.854, "c": 6.97}, "sites": [["Mo", "1a", 0, 0, 0], ["Ir", "1b", 0.5, 0.5, 0.2477], ["Zn", "1a", 0, 0, 0.4938], ["Zn", "1b", 0.5, 0.5, 0.7344]], "relaxed_in": "r²SCAN", "starting_structure": "a calculated one from the Alexandria database"}, "ground_state": {"method": "r²SCAN", "program": "our DFT code", "energy_above_hull_meV_per_atom": 57, "magnetic_order": "none"}, "run_times": {"this_property": ["Our DFT code, r²SCAN single point with Bader charges (4 atoms, 3,888 k-points): 37 s on 4 vCPUs (Intel Xeon)."]}}